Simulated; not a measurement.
{"formula": "CuF2", "space_group": "Pbca", "property": "electric field gradients and quadrupole couplings", "method": {"name": "r²SCAN+U (U = 3 eV on Cu)", "program": "dft", "known_error": "In our tests on 74 crystals, none a known magnet or with a U, 83 quadrupole couplings lay typically 10% from the measured ones, but small ones can be far off, and in four salts with nearly degenerate d orbitals Fe's Mössbauer splittings were mostly 1.6 to 3 times too large."}, "notes": ["The gradients are for atoms at rest. Vzz is the tensor's principal value of largest size. A coupling is the size of eQVzz/h, for the isotope's tabulated quadrupole moment Q (Stone, IAEA, INDC(NDS)-0833, 2021).", "The gradients are those of the magnetic state, whose order, uneven filling of the orbitals or slight distortion can give a site a gradient or an asymmetry that the structure's symmetry forbids. Where it makes a site's atoms differ, the largest is given. An NQR line leaves out the hyperfine field of that order, which would split it.", "The remaining notes are on the crystal's structure and ground state.", "In our tests on five chlorides and bromides, the gap in r²SCAN with a U was up to 1.5 eV too narrow. We have tested no fluoride, whose gap may be several eV too narrow.", "r²SCAN+U can choose the wrong magnetic order, or give one to a crystal that really has none.", "With a U, an order of the d orbitals can distort a crystal far more than it really does."], "caution": "Some of these results are doubtful; see the notes after them.", "structure": {"cell": {"a": 4.697, "b": 5.061, "c": 5.469}, "sites": [["Cu", "4a", 0, 0, 0], ["F", "8c", 0.1734, 0.185, 0.3773]], "relaxed_in": "r²SCAN+U (U = 3 eV on Cu)", "starting_structure": "a calculated one from the Open Quantum Materials Database"}, "values": {"sites": {"Cu": {"Vzz_1e21_V_per_m2": -20.9, "asymmetry": 0.06, "Vzz_axis": "at 90° to its shortest bond (to F)", "isotope": "63Cu", "quadrupole_coupling_size_MHz": 111, "highest_NQR_line_MHz": 55.5}, "F": {"Vzz_1e21_V_per_m2": 10.7, "asymmetry": 0.82}}}, "ground_state": {"method": "r²SCAN+U", "program": "dft", "energy_above_hull_meV_per_atom": 15, "magnetic_order": "antiferromagnetic"}, "notes_on_the_results": {"notes": ["Among the atoms of Cu, Vzz lies along 4 different directions.", "By Löwdin's projections, Cu's d orbitals hold 9.15 electrons, and dxy + dx²−y² − (dxz + dyz)/2 − dz² is −0.77, with z along the axis of Vzz. These counts move charge from anions to cations, so they compare only between sites with like neighbours, and to about 0.03 electron. A positive imbalance makes Vzz more positive, but uneven p orbitals, which aren't counted, often outweigh it.", "Where the asymmetry is near 1, Vzz's sign and axis say little.", "The remaining notes are on the crystal's structure and ground state.", "The crystal's relaxation began in space group Pa-3 with 12 atoms in the primitive cell, and didn't keep that symmetry.", "The crystal lies 15 meV per atom above another structure of this formula, a measured one (COD 1533167) in space group P2_1/c.", "The electrons with a U may settle in several states, and this is the lowest that a search found in this cell."]}, "run_times": {"this_property": ["r²SCAN+U single point with electric field gradients (12 atoms, 300 k-points, spin-polarised): 17 s on 16 vCPUs (AMD EPYC).", "r²SCAN+U single point (12 atoms, 300 k-points, spin-polarised): 29 s on 16 vCPUs (Intel Xeon).", "Together these used 12 vCPU-minutes."]}}